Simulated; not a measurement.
{"formula": "Cs4Hg2PbSn", "space_group": "Amm2", "property": "relaxed structure and formation energy", "method": {"name": "r²SCAN", "program": "our DFT code", "known_error": "On alloys and other crystals with few anions or none in our tests, it missed measured formation enthalpies by 0.05 eV per atom and volumes by 1.5% on average. Its competing phases and elements may have used any of our builds. Put on one zero, their energies agreed within 0.13 meV per atom in nine of ten, but about one magnetic run in fifty ended in another state."}, "notes": ["A learned potential took the relaxation's first steps, and DFT finished it. No distortion of lower symmetry was looked for, except any that an order of spins or orbitals brings, so the crystal may be unstable against one.", "The values with spin–orbit coupling rest on a further run, with no atom moved. All the others leave it out. In our tests on six compounds, our DFT code and VASP differed by 0.01 eV per atom on average in the coupling's effect on the formation energy.", "The hull is built from a list of measured and predicted phases of these elements, in the same method. Most of those were relaxed by a learned potential and then loosely by DFT, which in a few left the potential's cell as it was.", "Without spin–orbit coupling, which lowers free atoms of Tl, Pb, Bi and Po, the cohesive energy is too high.", "A label such as Cs1 counts that element's sites, in the structure's order.", "Our list of phases has no other structure of this formula, so none was compared.", "Without spin–orbit coupling, the gap in r²SCAN of a compound of Pb, Bi or Po can be far wider than the real one, as it is in PbTe and Bi₂Te₃."], "caution": "Some of these results are doubtful; see the notes after them.", "structure": {"cell": {"a": 7.323, "b": 12.116, "c": 8.536}, "sites": [["Cs", "4d", 0, 0.1656, 0], ["Cs", "4e", 0.5, 0.1668, 0.3299], ["Hg", "4c", 0.2531, 0, 0.6688], ["Pb", "2a", 0, 0, 0.4154], ["Sn", "2b", 0.5, 0, 0.9157]], "relaxed_in": "r²SCAN", "before_relaxation": {"source": "a calculated one from the Open Quantum Materials Database", "space_group": "Amm2", "cell": {"a": 7.252, "b": 12.071, "c": 8.762}, "sites": [["Cs", "4d", 0, 0.1689, 0], ["Cs", "4e", 0.5, 0.1704, 0.3111], ["Hg", "4c", 0.2529, 0, 0.6603], ["Pb", "2a", 0, 0, 0.4034], ["Sn", "2b", 0.5, 0, 0.9105]]}}, "values": {"formation_energy_eV_per_atom": -0.341, "energy_above_hull_meV_per_atom": 0, "cohesive_energy_eV_per_atom": 1.56, "band_gap_eV": 0.57, "gap_is_direct": true, "least_direct_gap_eV": 0.57, "density_g_per_cm3": 5.52, "volume_Å3_per_atom": 47.34, "magnetic_order": "none", "formation_energy_with_spin_orbit_eV_per_atom": -0.366, "band_gap_with_spin_orbit_eV": 0.55, "least_direct_gap_with_spin_orbit_eV": 0.55, "dimensions_of_bonding": 3, "is_polar": true, "nearest_neighbours_Å": {"Hg–Sn": 2.78, "Hg–Pb": 2.85, "Cs–Hg": 3.93}, "neighbours": {"Cs1": "2 Hg at 3.93 Å, 7 Cs at 4.01 to 4.73 Å, 2 Pb at 4.07 and 4.12 Å and 2 Sn at 4.24 Å [2 more Hg at 4.68 Å]", "Cs2": "4 Hg (2 at 3.96 and 2 at 4.63 Å), 7 Cs at 4.04 to 4.72 Å, 2 Sn at 4.07 and 4.10 Å and 2 Pb at 4.25 Å", "Hg": "1 Sn at 2.78 Å, 1 Pb at 2.85 Å (Sn–Hg–Pb 180°), 2 Hg at 3.62 and 3.71 Å and 8 Cs (4 at 3.93 to 3.96 and 4 at 4.63 to 4.68 Å)", "Pb": "2 Hg at 2.85 Å (81° apart) and 8 Cs (2 at 4.07, 2 at 4.12 and 4 at 4.25 Å)", "Sn": "2 Hg at 2.78 Å (81° apart) and 8 Cs (2 at 4.07, 2 at 4.10 and 4 at 4.24 Å)"}, "lowest_mixture_of_other_formulas": [{"formula": "Cs2HgSn", "space_group": "Cmcm", "share_of_atoms": 0.5, "formation_energy_eV_per_atom": -0.351, "structure_is_from": "Alexandria"}, {"formula": "CsHg", "space_group": "P-1", "share_of_atoms": 0.25, "formation_energy_eV_per_atom": -0.253, "structure_is_from": "the Materials Project"}, {"formula": "CsPb", "space_group": "I4_1/acd", "share_of_atoms": 0.25, "formation_energy_eV_per_atom": -0.406, "structure_is_by_analogy": true}], "energy_above_that_mixture_meV_per_atom": -1}, "notes_on_the_results": {"notes": ["With a gap as narrow as this crystal's, r²SCAN can put the wrong valley lowest, as it does in Ge.", "The formation energy is relative to bcc Cs, solid Hg, fcc Pb and grey Sn.", "No moments survive from a start with parallel spins.", "The band gap is direct, at Γ.", "Spin–orbit coupling changes the gap by at most a third, and on average narrows the direct gaps by under a third of the least one, so the bands are taken not to be inverted by it."]}, "run_times": {"relaxation_and_ground_state": ["The learned potential PET-MAD, first guess at the structure, which DFT may not use (8 atoms): 10 s on 4 vCPUs (Intel Xeon).", "Our DFT code, r²SCAN single point, 3 runs (8 atoms): from 18 s (36 k-points) to 34 s (128 k-points) on 4 vCPUs (Intel Xeon), summing to 73 s.", "Our DFT code, r²SCAN relaxation (8 atoms, 48 k-points, 6 steps): 33 s on 4 vCPUs (Intel Xeon).", "Our DFT code, r²SCAN relaxation (8 atoms, 5×5×5 k-mesh, 4 steps): 22 s on 16 vCPUs (Intel Xeon).", "Our DFT code, r²SCAN single point with band energies (8 atoms, 72 k-points, bands at 84 k-points): 8 s on 16 vCPUs (AMD EPYC).", "Our DFT code, r²SCAN single point with band energies (8 atoms, 72 k-points, bands at 4 k-points): 14 s on 4 vCPUs (Intel Xeon).", "Our DFT code, r²SCAN+SOC single point with band energies, 2 runs (8 atoms, 36 k-points): 9 s (with a search for the band edges over many further k-points) and 26 s (bands at 10 k-points) on 16 vCPUs.", "Together these used 26 vCPU-minutes."]}}